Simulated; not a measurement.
{"formula": "Bi3SbSe6", "space_group": "P2_1/m", "property": "vacancy", "of": {"defect": "Bi vacancy", "site": ["Bi", "2e", 0.0451, 0.25, 0.3364], "charge": 0}, "method": {"name": "r²SCAN+rVV10 supercell, relaxed in a fixed cell", "program": "dft", "known_error": "In 25 pure metals the vacancy's energy was 0.3 eV from the measured one on average and up to 1.1 eV off, and five vacancies other than O's in compounds with a gap were 0.2 to 1.1 eV too low; no alloy or metallic compound was checked, and of magnetic compounds only two oxides, whose O vacancies were 0.3 and 0.9 eV too high."}, "notes": ["It is in a supercell of 60 atoms that repeats every 12.2 Å.", "In the compound the chemical potential of Bi is at most its element's, and wherever it is lower, the vacancy costs less by as much.", "This functional tends to spread holes that may really be localised, with a distortion and a deep level, and no starting structure was made to localise a single one.", "Only the neutral defect was calculated, though in a crystal with a gap a charged one may cost less.", "An element's sites are numbered in the order in which the structure lists them.", "The values leave out spin–orbit coupling.", "The remaining notes are on the crystal's structure and ground state.", "The ground state's band edges weren't searched for again with spin–orbit coupling, so its gap with that may be too wide. The ground state's two gaps alone don't show whether spin–orbit coupling has inverted the bands.", "Without spin–orbit coupling, the gap in r²SCAN+rVV10 of a compound of Pb, Bi or Po can be far wider than the real one, as it is in PbTe and Bi₂Te₃.", "With spin–orbit coupling a gap in r²SCAN+rVV10 is usually too narrow, unless the bands are inverted, so it needn't be nearer the real one than the gap without."], "structure": {"cell": {"a": 12.197, "b": 4.093, "c": 12.313, "beta": 107.94}, "sites": [["Bi", "2e", 0.0451, 0.25, 0.3364], ["Bi", "2e", 0.4246, 0.25, 0.8526], ["Bi", "2e", 0.6528, 0.25, 0.5692], ["Sb", "2e", 0.8157, 0.25, 0.0231], ["Se", "2e", 0.0349, 0.25, 0.8861], ["Se", "2e", 0.2344, 0.25, 0.2616], ["Se", "2e", 0.3906, 0.25, 0.0688], ["Se", "2e", 0.431, 0.25, 0.608], ["Se", "2e", 0.752, 0.25, 0.2088], ["Se", "2e", 0.8702, 0.25, 0.5069]], "relaxed_in": "r²SCAN+rVV10", "starting_structure": "a calculated one from the Alexandria database"}, "values": {"formation_energy_with_its_atom_put_in_its_element_eV": 2.48, "the_same_with_no_atom_moved_eV": 3.86, "element_as": "rhombohedral Bi (space group R-3m)", "change_of_net_moment_muB": null}, "ground_state": {"method": "r²SCAN+rVV10", "program": "dft", "energy_above_hull_meV_per_atom": 24, "magnetic_order": "none"}, "notes_on_the_results": {"notes": ["Of the sites that DFT relaxed, the cheapest is Bi1.", "Relaxing moves the nearest atoms: 3 Se by between 1.26 Å inwards and 0.30 Å outwards. The only distance that shortens by 0.4 Å or more, to under 3.6 Å, is Se–Se, from 4.02 to 2.37 Å.", "It has no moment in this cell, where both spins share an odd number of electrons equally, though a lone vacancy would have at least one unpaired. The crystal's gap in r²SCAN+rVV10 is 0.90 eV, and the vacancy leaves 1.0 holes in the valence band or near it. Electrons or holes crowd the band of so small a cell, and an estimate of that, 0.05 eV, has been taken off the energy.", "A learned potential (PET-OMat) gave DFT its first guesses. It also pushed the atoms around this vacancy to look for other minima, and the lowest that it reached in that way led DFT to the form that counts. Such a search can miss a still lower one. 16 further starting structures for DFT, on two of the sites, had a new bond between two of the vacancy's anions, or one anion moved into the empty site. Those gave no clearly lower form. Also relaxed: Bi2 from a pushed guess, 0.13 eV higher (its largest move is Se's 0.94 Å and its shortest new contact is Se–Se at 2.38 Å); Bi2 from a starting structure with an anion in the empty site, 0.29 eV higher (its largest move is Se's 2.45 Å, its shortest new contact is Se–Se at 2.36 Å and its highest filled level lies about 0.9 eV above the valence band); Bi2 from a starting structure with bonded anions, 0.29 eV higher (its largest move is Se's 1.28 Å and its shortest new contact is Se–Se at 2.39 Å); Bi1 from a starting structure with bonded anions, 0.31 eV higher; Bi1 from its first guess, 0.33 eV higher; Bi2 from a starting structure with an anion in the empty site, 0.37 eV higher; Bi1 from a starting structure with an anion in the empty site, 0.51 eV higher; Bi2 from a starting structure with bonded anions, 0.71 eV higher; Bi2 from its first guess, 0.74 eV higher; Bi2 from a starting structure with an anion in the empty site, 0.87 eV higher; Bi1 from a starting structure with bonded anions, 0.87 eV higher; Bi2 from a starting structure with bonded anions, 0.88 eV higher; and 3 more. A further site was relaxed only with that potential, which can't rule out Bi3."]}, "run_times": {"this_property": ["The learned potential PET-OMat, relaxations of a supercell with a vacancy (59 atoms, 3 defect positions): 36 s on 16 vCPUs (Intel Xeon).", "r²SCAN+rVV10 relaxation in a fixed cell, 27 runs (6 k-points): from 46 s (59 atoms, 10 steps) to 4.0 min (59 atoms, 20 steps) on 16 vCPUs, summing to 56 min.", "r²SCAN+rVV10 single point, 48 runs (59 atoms): from 33 s to 3.1 min (both of those: 6 k-points, spin-polarised) on 16 vCPUs, summing to 71 min.", "r²SCAN+rVV10 single point, 2 runs (20 atoms): 19 s (18 k-points) and 53 s (81 k-points) on 4 vCPUs (Intel Xeon 6975P-C).", "Together these used 34 vCPU-hours.", "Its runs, timed or not, include those on the perfect crystal, but not any shared ones behind its element's energy."]}}